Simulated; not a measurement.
{"formula": "C26H20N6O12", "space_group": "P-1", "property": "Bader charges", "method": {"name": "r²SCAN+rVV10, with Bader's analysis of the density", "program": "our DFT code", "known_error": "In our tests on over 100 crystals, our DFT code's and VASP's mean charges of an element differed by 0.01 e in the median, and by about 0.3 e at most, in perchlorates, where our DFT code's match a calculation with all the electrons."}, "notes": ["Sites are numbered by element in the order of the structure's list, and are given only where an element's atoms differ by 0.05 e or more.", "A Bader charge is not an oxidation state: in a salt it's usually smaller, and in an alloy it also counts how the atoms share the space.", "Our own script averages the atoms' charges, and gives any maximum of the density on a bond between two like atoms of a non-metal or metalloid to those atoms.", "The remaining notes are on the crystal's structure and ground state.", "In a crystal of molecules, the gap in r²SCAN+rVV10 was typically 35 to 45% narrower than by G₀W₀ in our tests."], "values": {"mean_charges_e": {"C": 0.26, "H": 0.17, "O": -0.74, "N": -0.22}, "charges_of_unlike_sites_e": {"C1": 0.03, "C2": 0.0, "C3": 0.0, "C4": 0.01, "C5": 0.03, "C6": 0.01, "C7": 0.0, "C8": 0.49, "C9": 0.22, "C10": 0.48, "C11": 0.25, "C12": 0.03, "C13": 1.9, "H1": 0.13, "H2": 0.07, "H3": 0.13, "H4": 0.1, "H5": 0.16, "H6": 0.07, "H7": 0.14, "H8": 0.13, "H9": 0.15, "H10": 0.58, "O1": -1.25, "O2": -0.49, "O3": -0.51, "O4": -0.47, "O5": -0.48, "O6": -1.26, "N1": 0.38, "N2": -1.39, "N3": 0.37}, "mean_basin_volumes_Å3": {"C": 9.2, "H": 5.6, "O": 16.6, "N": 9.2}}, "structure": {"cell": {"a": 6.478, "b": 8.391, "c": 12.119, "alpha": 89.33, "beta": 77.73, "gamma": 72.01}, "sites": [["C", "2i", 0.0699, 0.06, 0.485], ["C", "2i", 0.0648, 0.7673, 0.4673], ["C", "2i", 0.1067, 0.7288, 0.351], ["C", "2i", 0.1555, 0.6419, 0.5359], ["C", "2i", 0.1799, 0.2452, 0.0658], ["C", "2i", 0.1985, 0.0765, 0.0735], ["C", "2i", 0.2259, 0.3082, 0.9606], ["C", "2i", 0.2279, 0.568, 0.3083], ["C", "2i", 0.2635, 0.9728, 0.9754], ["C", "2i", 0.2728, 0.4823, 0.4886], ["C", "2i", 0.2889, 0.2009, 0.864], ["C", "2i", 0.3113, 0.0297, 0.8665], ["C", "2i", 0.3709, 0.9159, 0.7593], ["H", "2i", 0.0419, 0.8249, 0.2956], ["H", "2i", 0.125, 0.0599, 0.3935], ["H", "2i", 0.1336, 0.6687, 0.6256], ["H", "2i", 0.1296, 0.3255, 0.1421], ["H", "2i", 0.16, 0.0262, 0.1551], ["H", "2i", 0.2163, 0.0159, 0.5219], ["H", "2i", 0.2179, 0.4384, 0.9512], ["H", "2i", 0.2668, 0.5291, 0.2194], ["H", "2i", 0.3411, 0.3781, 0.5376], ["H", "2i", 0.3781, 0.3214, 0.3412], ["O", "2i", 0.2125, 0.9101, 0.7195], ["O", "2i", 0.2648, 0.4314, 0.7559], ["O", "2i", 0.23, 0.7526, 0.0868], ["O", "2i", 0.3457, 0.6982, 0.9065], ["O", "2i", 0.4194, 0.1852, 0.6699], ["O", "2i", 0.4249, 0.16, 0.2752], ["N", "2i", 0.2813, 0.7953, 0.99], ["N", "2i", 0.3049, 0.4492, 0.3774], ["N", "2i", 0.3276, 0.2773, 0.7556]], "relaxed_in": "r²SCAN+rVV10", "starting_structure": "a measured one from the Crystallography Open Database"}, "ground_state": {"method": "r²SCAN+rVV10", "program": "our DFT code", "energy_above_hull_meV_per_atom": 422, "magnetic_order": "none"}, "run_times": {"this_property": ["Our DFT code, r²SCAN+rVV10 single point with Bader charges (64 atoms, 80 k-points): 78 s on 16 vCPUs (Intel Xeon)."]}}